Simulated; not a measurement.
{"formula": "C32H40Cl4N2Pd", "space_group": "P-1", "property": "electric field gradients and quadrupole couplings", "method": {"name": "r²SCAN+rVV10", "program": "dft", "known_error": "In our tests on 74 crystals, 83 quadrupole couplings of various elements lay typically 10% from the measured ones, and within 25% four times in five, though small ones can be far off."}, "notes": ["The gradients are for atoms at rest. Vzz is the tensor's principal value of largest size. A coupling is the size of eQVzz/h, for the isotope's tabulated quadrupole moment Q (Stone, IAEA, INDC(NDS)-0833, 2021). A site's number counts its element's sites in the structure's order.", "Our tests had no ²H, and no ¹⁴N in a molecule. Where water or a CH₃, NH₃ or NH₄ group turns, a measured coupling is an average, and can be far smaller.", "The remaining notes are on the crystal's structure and ground state.", "In a crystal of molecules, the gap in r²SCAN+rVV10 was typically 35 to 45% narrower than by G₀W₀ in our tests."], "caution": "Some of these results are doubtful; see the notes after them.", "structure": {"cell": {"a": 8.571, "b": 9.723, "c": 11.038, "alpha": 64.19, "beta": 82.35, "gamma": 65.24}, "sites": [["N", "2i", 0.2993, 0.3351, 0.9168], ["H", "2i", 0.0359, 0.878, 0.6322], ["H", "2i", 0.0464, 0.39, 0.9787], ["H", "2i", 0.064, 0.5118, 0.8051], ["H", "2i", 0.0772, 0.125, 0.1498], ["H", "2i", 0.0982, 0.2982, 0.8624], ["H", "2i", 0.0977, 0.5795, 0.3847], ["H", "2i", 0.1187, 0.1622, 0.5163], ["H", "2i", 0.177, 0.8168, 0.3136], ["H", "2i", 0.1961, 0.3447, 0.613], ["H", "2i", 0.2579, 0.4776, 0.0265], ["H", "2i", 0.2722, 0.583, 0.8506], ["H", "2i", 0.3377, 0.0841, 0.0168], ["H", "2i", 0.3693, 0.8174, 0.4625], ["H", "2i", 0.3867, 0.2057, 0.4448], ["H", "2i", 0.388, 0.1967, 0.8013], ["H", "2i", 0.4628, 0.4252, 0.955], ["H", "2i", 0.481, 0.5765, 0.6847], ["H", "2i", 0.4651, 0.7282, 0.1743], ["H", "2i", 0.5028, 0.206, 0.2265], ["H", "2i", 0.5071, 0.1304, 0.0464], ["Pd", "1a", 0, 0, 0], ["C", "2i", 0.0802, 0.1438, 0.3361], ["C", "2i", 0.113, 0.3881, 0.8883], ["C", "2i", 0.1439, 0.1461, 0.2129], ["C", "2i", 0.167, 0.1662, 0.4194], ["C", "2i", 0.1764, 0.5807, 0.453], ["C", "2i", 0.2232, 0.7145, 0.4121], ["C", "2i", 0.2323, 0.4496, 0.5797], ["C", "2i", 0.2949, 0.1715, 0.1714], ["C", "2i", 0.3181, 0.1902, 0.3792], ["C", "2i", 0.3305, 0.7142, 0.4962], ["C", "2i", 0.3251, 0.4647, 0.9389], ["C", "2i", 0.3387, 0.4493, 0.6654], ["C", "2i", 0.3679, 0.168, 0.0411], ["C", "2i", 0.3823, 0.1922, 0.2563], ["C", "2i", 0.3904, 0.581, 0.6217], ["C", "2i", 0.4017, 0.3042, 0.7996], ["Cl", "2i", 0.1639, 0.0461, 0.8124], ["Cl", "2i", 0.2054, 0.7282, 0.0945]], "relaxed_in": "r²SCAN+rVV10", "starting_structure": "a measured one from the Crystallography Open Database"}, "values": {"sites": {"N": {"Vzz_1e21_V_per_m2": 0.36, "asymmetry": 0.71, "isotope": "14N", "quadrupole_coupling_size_MHz": 0.179, "highest_NQR_line_MHz": 0.166}, "H1": {"Vzz_1e21_V_per_m2": 2.85, "asymmetry": 0.05, "isotope": "2H", "quadrupole_coupling_size_MHz": 0.197, "highest_NQR_line_MHz": 0.15}, "H2": {"Vzz_1e21_V_per_m2": 2.8, "asymmetry": 0.07, "isotope": "2H", "quadrupole_coupling_size_MHz": 0.194, "highest_NQR_line_MHz": 0.149}, "H3": {"Vzz_1e21_V_per_m2": 2.72, "asymmetry": 0.08, "isotope": "2H", "quadrupole_coupling_size_MHz": 0.188, "highest_NQR_line_MHz": 0.145}, "H4": {"Vzz_1e21_V_per_m2": 2.72, "asymmetry": 0.06, "isotope": "2H", "quadrupole_coupling_size_MHz": 0.188, "highest_NQR_line_MHz": 0.144}, "H5": {"Vzz_1e21_V_per_m2": 2.61, "asymmetry": 0.07, "isotope": "2H", "quadrupole_coupling_size_MHz": 0.181, "highest_NQR_line_MHz": 0.139}, "H6": {"Vzz_1e21_V_per_m2": 2.89, "asymmetry": 0.04, "isotope": "2H", "quadrupole_coupling_size_MHz": 0.199, "highest_NQR_line_MHz": 0.152}, "H7": {"Vzz_1e21_V_per_m2": 2.81, "asymmetry": 0.06, "isotope": "2H", "quadrupole_coupling_size_MHz": 0.194, "highest_NQR_line_MHz": 0.148}, "H8": {"Vzz_1e21_V_per_m2": 2.87, "asymmetry": 0.05, "isotope": "2H", "quadrupole_coupling_size_MHz": 0.198, "highest_NQR_line_MHz": 0.151}, "H9": {"Vzz_1e21_V_per_m2": 2.79, "asymmetry": 0.06, "isotope": "2H", "quadrupole_coupling_size_MHz": 0.193, "highest_NQR_line_MHz": 0.147}, "H10": {"Vzz_1e21_V_per_m2": 2.73, "asymmetry": 0.07, "isotope": "2H", "quadrupole_coupling_size_MHz": 0.189, "highest_NQR_line_MHz": 0.145}, "H11": {"Vzz_1e21_V_per_m2": 2.75, "asymmetry": 0.07, "isotope": "2H", "quadrupole_coupling_size_MHz": 0.19, "highest_NQR_line_MHz": 0.146}, "H12": {"Vzz_1e21_V_per_m2": 2.62, "asymmetry": 0.06, "isotope": "2H", "quadrupole_coupling_size_MHz": 0.181, "highest_NQR_line_MHz": 0.139}, "H13": {"Vzz_1e21_V_per_m2": 2.88, "asymmetry": 0.06, "isotope": "2H", "quadrupole_coupling_size_MHz": 0.199, "highest_NQR_line_MHz": 0.152}, "H14": {"Vzz_1e21_V_per_m2": 2.9, "asymmetry": 0.06, "isotope": "2H", "quadrupole_coupling_size_MHz": 0.2, "highest_NQR_line_MHz": 0.153}, "H15": {"Vzz_1e21_V_per_m2": 2.61, "asymmetry": 0.07, "isotope": "2H", "quadrupole_coupling_size_MHz": 0.18, "highest_NQR_line_MHz": 0.139}, "H16": {"Vzz_1e21_V_per_m2": 2.65, "asymmetry": 0.08, "isotope": "2H", "quadrupole_coupling_size_MHz": 0.183, "highest_NQR_line_MHz": 0.141}, "H17": {"Vzz_1e21_V_per_m2": 2.85, "asymmetry": 0.07, "isotope": "2H", "quadrupole_coupling_size_MHz": 0.197, "highest_NQR_line_MHz": 0.151}, "H18": {"Vzz_1e21_V_per_m2": 2.5, "asymmetry": 0.06, "isotope": "2H", "quadrupole_coupling_size_MHz": 0.173, "highest_NQR_line_MHz": 0.132}, "H19": {"Vzz_1e21_V_per_m2": 2.81, "asymmetry": 0.07, "isotope": "2H", "quadrupole_coupling_size_MHz": 0.194, "highest_NQR_line_MHz": 0.149}, "H20": {"Vzz_1e21_V_per_m2": 2.53, "asymmetry": 0.05, "isotope": "2H", "quadrupole_coupling_size_MHz": 0.175, "highest_NQR_line_MHz": 0.134}, "Pd": {"Vzz_1e21_V_per_m2": null}, "C1": {"Vzz_1e21_V_per_m2": 3.09, "asymmetry": 0.07}, "C2": {"Vzz_1e21_V_per_m2": 4.11, "asymmetry": 0.15}, "C3": {"Vzz_1e21_V_per_m2": 3.11, "asymmetry": 0.13}, "C4": {"Vzz_1e21_V_per_m2": 3.42, "asymmetry": 0.01}, "C5": {"Vzz_1e21_V_per_m2": 3.17, "asymmetry": 0.06}, "C6": {"Vzz_1e21_V_per_m2": 3.39, "asymmetry": 0.02}, "C7": {"Vzz_1e21_V_per_m2": 2.96, "asymmetry": 0.21}, "C8": {"Vzz_1e21_V_per_m2": 2.12, "asymmetry": 0.8}, "C9": {"Vzz_1e21_V_per_m2": 3.05, "asymmetry": 0.12}, "C10": {"Vzz_1e21_V_per_m2": 2.97, "asymmetry": 0.17}, "C11": {"Vzz_1e21_V_per_m2": 3.96, "asymmetry": 0.05}, "C12": {"Vzz_1e21_V_per_m2": 2.07, "asymmetry": 0.81}, "C13": {"Vzz_1e21_V_per_m2": 3.97, "asymmetry": 0.24}, "C14": {"Vzz_1e21_V_per_m2": 3.09, "asymmetry": 0.17}, "C15": {"Vzz_1e21_V_per_m2": 2.86, "asymmetry": 0.22}, "C16": {"Vzz_1e21_V_per_m2": 4.26, "asymmetry": 0.28}, "Cl1": {"Vzz_1e21_V_per_m2": 18.6, "asymmetry": 0.23, "Vzz_axis": "towards a neighbouring Pd", "isotope": "35Cl", "quadrupole_coupling_size_MHz": 36.8, "highest_NQR_line_MHz": 18.6}, "Cl2": {"Vzz_1e21_V_per_m2": 19.1, "asymmetry": 0.19, "Vzz_axis": "towards a neighbouring Pd", "isotope": "35Cl", "quadrupole_coupling_size_MHz": 37.8, "highest_NQR_line_MHz": 19.0}}}, "ground_state": {"method": "r²SCAN+rVV10", "program": "dft", "energy_above_hull_meV_per_atom": 140, "magnetic_order": "none"}, "notes_on_the_results": {"notes": ["In 10²¹ V/m², Vzz comes out as −16.5 (asymmetry 0.06) at Pd. That isn't given as a value, since it's what is left of large parts that cancel, on which our codes have disagreed.", "By Löwdin's projections, Cl1's p orbital along the axis of Vzz holds 1.64 electrons, and the two across it 1.95 each on average; Cl2's p orbital along the axis of Vzz holds 1.64 electrons, and the two across it 1.95 each on average. These counts move charge from anions to cations, so they compare only between sites with like neighbours, and to about 0.03 electron. In our tests such counts followed large changes of a gradient, but not always those of about 10%.", "Where the asymmetry is near 1, Vzz's sign and axis say little."]}, "run_times": {"this_property": ["r²SCAN+rVV10 single point with electric field gradients (79 atoms, 60 k-points): 38 s on 16 vCPUs (Intel Xeon).", "r²SCAN+rVV10 single point (79 atoms, 60 k-points): 31 s on 16 vCPUs (AMD EPYC).", "Together these used 18 vCPU-minutes."]}}